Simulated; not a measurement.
{"subject": "Diffusion of one Mo adatom at a close-packed step, with Sn in every second site of its edge, of Mo(110)", "series": ["Mo adatoms at a close-packed step of Mo(110), with a solute in its edge, in which the solute changes"], "substrate": "The cell has Mo₇₈Sn₂ and one adatom, in 10.89 × 11.76 Å at 90°, and is 24.7 Å high. It was cut from the bcc crystal (a = 3.143 Å in r²SCAN+rVV10), with close-packed rows along x, and its lowest 40 atoms are held. The slab is the vicinal (5 4 1) face, whose straight steps have no kinks and lie only four or five rows apart. The added element's arrangement is a chosen model, and wasn't compared with others, such as mixed, clustered or misfitted ones. The clean slab was relaxed in each semilocal method, also from one random shake, which found nothing lower by over 0.02 eV. No other reconstruction was tried, whatever the real face does.", "method": {"r²SCAN+rVV10": "Plane-wave PAW in the DFT code, with a cutoff of 450 eV (the middle of a smooth one), 3 × 3 k-points centred on Γ, Gaussian smearing of 0.15 eV extrapolated to zero, and a dipole correction. Spin is collinear, with a free moment. Each site and saddle is converged to 0.03 eV/Å on DFT's own forces, and each saddle's DFT curvature along its path is negative or nearly zero, unless a doubt says otherwise. Forces had an SCF tolerance of 1e-6 eV an atom, which is looser than the default. Each energy had the default, and the program's search for lower electronic states. In a magnetic slab that search keeps the order of the slab's moments.", "PBEsol": "Converged in the same way at its own lattice constant (-0.4%), with a cutoff of 420 eV. Its points began at r²SCAN+rVV10's, and it had no search of its own for other sites or paths.", "RPBE": "Converged in the same way at its own lattice constant (+1.0%), with a cutoff of 420 eV. Its points began at r²SCAN+rVV10's, and it had no search of its own for other sites or paths.", "search": "The learned potential PET-MAD-S v1.6.0 and then PET-OMAD-S v1.0.0, corrected to this case's 67 r²SCAN+rVV10 points, proposed the structures. From 33 unlike places it found 7 sites and traced 10 paths between sites, and 3 exchanges with one surface atom, of which DFT followed the lowest if it came within about 0.6 eV of the hops. Every energy here is DFT's, but which sites a saddle joins, and the stability of each point in other directions, rest on that corrected potential.", "left_out": "The energies have no zero-point or thermal part, and no spin–orbit coupling. The cell is neutral, and the surface has no defects but those named."}, "known_errors": ["Against 5 measured barriers along steps, r²SCAN+rVV10's median error is 35% (0.27 eV), and against 10 measured Ehrlich–Schwoebel barriers it is 0.15 eV (120% of their mean size), with 0.68 eV the worst. PBEsol's are 39% and 136%, and RPBE's 30% and 98%. Always guessing the median measured value would err by 18% and 0.05 eV (44%), so both miss our marks. It was noticed afterwards that one measured descent probably counts from a trap at the step's brink. Counted so, r²SCAN+rVV10's median error falls to 0.10 eV (85%), which still misses. Real steps have kinks, at which descent can be easier. On flat faces, mostly of metals, r²SCAN+rVV10's barriers have a median error of 26% against 87 measurements, which misses our mark of 20%.", "Against 26 measured adsorption energies of metal atoms, nearly all on metals, r²SCAN+rVV10's median error is 26% (0.53 eV; always guessing the measured median gives 15%), and it binds too strongly in 21. That misses our mark of 10%.", "A harder search from other starts, begun on another potential, was made for 7 random cases of this sort (1 slower one had not ended, and may do worse). It changed none of 27 barriers by over 0.03 eV, and 1 more had a value in only one of the searches. Rearranged structures are only met by chance, and it met one over 0.1 eV below the usual search's lowest in none of those cases.", "In 4 random cases at steps, one more layer with a finer k-mesh and more vacuum changed barriers by a mean of 0.02 eV (4% of their mean size) and at most 0.05 eV, and adsorption energies by a mean of 0.01 eV (1% or less of their mean size) and at most 0.01 eV. It changed one case's Ehrlich–Schwoebel barriers by more, from +0.09 to -0.06 eV by a hop, and from -0.07 to -0.16 by exchange. Wider terraces weren't tried. "], "meanings": "An adsorption energy is from the clean slab and the free atom, and is negative where the atom binds. The terrace's hop runs along the step, between the first and second rows behind the edge's own. A barrier for descending counts from the lowest site at the brink, or from the terrace's if the brink has none. An Ehrlich–Schwoebel barrier is the descent's saddle less that of the terrace's hop. In an exchange the adatom takes the place of an atom of the edge, and pushes it out to the step's foot. Exchange on the terrace and along the foot isn't covered, though on some (100) faces it is the terrace's easier move.", "doubts": ["Some of these results are doubtful; see the notes after them."], "energies_eV": {"barrier for hopping on the terrace": {"r²SCAN+rVV10": 0.609, "PBEsol": 0.597, "RPBE": 0.557}, "barrier for hopping along the step's foot": {"r²SCAN+rVV10": 0.809, "PBEsol": 0.829, "RPBE": 0.762}, "barrier for descending by a hop": {"r²SCAN+rVV10": 1.933, "PBEsol": 2.263, "RPBE": 1.937}, "Ehrlich–Schwoebel barrier, by a hop": {"r²SCAN+rVV10": 2.078, "PBEsol": 2.303, "RPBE": 2.024}, "barrier for descending by exchange": {"r²SCAN+rVV10": 0.705, "PBEsol": 0.686, "RPBE": 0.643}, "Ehrlich–Schwoebel barrier, by exchange": {"r²SCAN+rVV10": 0.85, "PBEsol": 0.726, "RPBE": 0.731}, "energy at the step's foot, from the terrace": {"r²SCAN+rVV10": -0.498, "PBEsol": -0.566, "RPBE": -0.399}, "adsorption energy at the step's foot": {"r²SCAN+rVV10": -5.276, "PBEsol": -6.404, "RPBE": -5.021}, "adsorption energy in the rearranged structure": {"r²SCAN+rVV10": -5.623}}, "agreement_between_methods": ["The barrier for hopping along the step's foot spans 0.067 eV among these 3 methods, or 8% of their mean size.", "The adsorption energy at the step's foot spans 1.383 eV among these 3 methods, or 25% of their mean size.", "Of descent by a hop and descent by exchange, descent by exchange is lower in r²SCAN+rVV10, PBEsol and RPBE.", "They agree on the sign of each energy that more than one of them gives."], "rates_per_second": {"about": "At 25, 100, 250 and 400 °C, for crossing one copy of that saddle from the site that its barrier counts from, by transition-state theory with no tunnelling or recrossing. Every method takes r²SCAN+rVV10's prefactors, which treat the adatom alone, on a held slab, as a quantum harmonic oscillator. The prefactors haven't been checked against measurements, and an error of 0.1 eV in a barrier changes a rate 49-fold at 25 °C and 5.6-fold at 400 °C.", "hopping on the terrace": {"prefactor": "2.1e12, 2.1e12, 2.1e12, 2.1e12 (from vibrations of 1.9, 4.0 and 7.2 THz at the site, and 3.7 and 7.1 THz across the saddle)", "r²SCAN+rVV10": "1.1e2, 1.2e4, 2.8e6, 5.7e7", "PBEsol": "1.7e2, 1.8e4, 3.7e6, 7.0e7", "RPBE": "8.0e2, 6.2e4, 8.9e6, 1.4e8", "fastest_over_slowest": "7.6, 5, 3.2, 2.5"}, "hopping along the step's foot": {"prefactor": "2.0e12, 2.0e12, 2.0e12, 2.0e12 (from vibrations of 2.5, 3.4 and 6.6 THz at the site, and 4.3 and 6.7 THz across the saddle)", "r²SCAN+rVV10": "4.1e-2, 2.3e1, 3.1e4, 1.7e6", "PBEsol": "1.9e-2, 1.2e1, 2.0e4, 1.2e6", "RPBE": "2.6e-1, 1.0e2, 8.9e4, 3.9e6", "fastest_over_slowest": "14, 8, 4.4, 3.2"}, "descending by a hop": {"prefactor": "5.5e12, 5.5e12, 5.4e12, 5.3e12 (from vibrations of 2.1, 3.6 and 7.0 THz at the site, and 2.7 and 3.8 THz across the saddle)", "r²SCAN+rVV10": "1.2e-20, 4.3e-14, 1.3e-6, 1.8e-2", "PBEsol": "3.1e-26, 1.5e-18, 8.5e-10, 6.1e-5", "RPBE": "1.0e-20, 3.8e-14, 1.2e-6, 1.7e-2", "fastest_over_slowest": "3.8e5, 2.9e4, 1.5e3, 3.0e2"}, "descending by exchange": {"prefactor": "2.1e12, 2.1e12, 2.1e12, 2.1e12 (assumed to be that for hopping on the terrace, so these rates may be tenfold off or more)", "r²SCAN+rVV10": "2.5e0, 6.2e2, 3.3e5, 1.1e7", "PBEsol": "5.3e0, 1.1e3, 5.1e5, 1.5e7", "RPBE": "2.8e1, 4.3e3, 1.3e6, 3.2e7", "fastest_over_slowest": "11, 6.9, 4, 2.9"}}, "sites_and_saddles_in_r²SCAN+rVV10": {"terrace site": {"nearest_neighbours_A": "1 Mo at 2.39, 1 Mo at 2.41, 1 Mo at 2.73, 1 Mo at 2.78", "distance_beyond_the_edge's_row_A": -3.73, "height_over_the_edge's_row_A": 1.93, "most_displaced_atom_of_the_slab": "Mo, by 0.14 Å", "adatom's_Bader_charge_e": -0.12, "adatom's_Hirshfeld_moment_muB": 0.0, "cell's_moment_muB": 1.29, "change_in_the_work_function_eV": -0.35, "atoms_around_the_adatom_A": "Mo 0.00 0.00 0.00; Mo 0.90 0.95 -2.00; Mo -0.92 -1.61 -1.53; Mo 1.77 -1.50 -1.45; Mo -1.78 0.94 -1.91; Mo 0.00 -0.74 -3.89"}, "saddle on the terrace": {"energy_over_the_terrace_site_eV": 0.609, "nearest_neighbours_A": "1 Mo at 2.32, 1 Mo at 2.36", "distance_beyond_the_edge's_row_A": -3.68, "height_over_the_edge's_row_A": 1.94, "most_displaced_atom_of_the_slab": "Mo, by 0.11 Å", "adatom's_Bader_charge_e": -0.08, "adatom's_Hirshfeld_moment_muB": 0.0, "cell's_moment_muB": 1.29, "change_in_the_work_function_eV": -0.29, "adatom's_rough_share_of_the_motion_along_the_path": 0.94, "atoms_around_the_adatom_A": "Mo 0.00 0.00 0.00; Mo -0.41 1.05 -2.03; Mo 0.52 -1.68 -1.57; Mo -2.16 -1.44 -1.52; Mo 2.28 0.92 -1.94; Mo -3.14 1.00 -1.98; Mo 3.21 -1.50 -1.55; Mo -1.32 -0.71 -3.88; Mo 1.40 -0.67 -3.88"}, "site at the brink": {"energy_over_the_terrace_site_eV": 0.754, "nearest_neighbours_A": "1 Mo at 2.33, 1 Mo at 2.38, 1 Mo at 2.71", "distance_beyond_the_edge's_row_A": -1.37, "height_over_the_edge's_row_A": 1.88, "most_displaced_atom_of_the_slab": "Mo, by 0.10 Å", "adatom's_Bader_charge_e": -0.04, "adatom's_Hirshfeld_moment_muB": 0.0, "cell's_moment_muB": 1.19, "change_in_the_work_function_eV": -0.35, "atoms_around_the_adatom_A": "Mo 0.00 0.00 0.00; Mo 0.96 0.79 -1.97; Mo -0.66 -1.72 -1.50; Mo -1.82 0.74 -1.88; Sn 2.09 -1.85 -1.03; Mo 0.06 -0.95 -3.82; Sn -3.36 -1.90 -1.10; Mo -0.01 3.28 -2.40"}, "saddle of the descent by a hop": {"energy_over_the_terrace_site_eV": 2.687, "nearest_neighbours_A": "1 Mo at 2.26", "distance_beyond_the_edge's_row_A": 0.96, "height_over_the_edge's_row_A": 2.05, "most_displaced_atom_of_the_slab": "Sn, by 0.08 Å", "adatom's_Bader_charge_e": 0.19, "adatom's_Hirshfeld_moment_muB": 3.0, "cell's_moment_muB": 4.05, "change_in_the_work_function_eV": -0.48, "adatom's_rough_share_of_the_motion_along_the_path": 0.99, "atoms_around_the_adatom_A": "Mo 0.00 0.00 0.00; Mo 0.54 0.59 -2.12; Sn -2.23 0.40 -1.65; Sn 3.24 0.41 -1.68; Mo -0.64 3.02 -2.55; Mo -0.63 -1.20 -3.87"}, "saddle of the descent by exchange": {"energy_over_the_terrace_site_eV": 1.459, "nearest_neighbours_A": "1 Mo at 2.28, 1 Mo at 2.53", "distance_beyond_the_edge's_row_A": -1.03, "height_over_the_edge's_row_A": 1.72, "most_displaced_atom_of_the_slab": "Sn, by 0.94 Å, with its neighbours 1 Mo at 2.70, 1 Mo at 2.80, 1 Mo at 2.81, 1 Mo at 2.84, 1 Mo at 2.87 Å", "adatom's_Bader_charge_e": -0.01, "adatom's_Hirshfeld_moment_muB": 0.26, "cell's_moment_muB": 0.38, "change_in_the_work_function_eV": -0.33, "adatom's_rough_share_of_the_motion_along_the_path": 0.67, "atoms_around_the_adatom_A": "Mo 0.00 0.00 0.00; Mo -0.43 1.23 -1.87; Mo -1.72 -1.25 -1.37; Sn 0.87 -2.39 -0.90; Mo 2.25 1.06 -1.81; Mo -3.16 1.13 -1.83; Mo 1.34 -0.57 -3.64; Mo 3.46 -1.35 -1.46; Mo -1.34 -0.57 -3.74"}, "site at the step's foot": {"energy_over_the_terrace_site_eV": -0.498, "nearest_neighbours_A": "1 Mo at 2.36, 1 Mo at 2.57, 1 Mo at 2.72, 1 Mo at 2.78", "distance_beyond_the_edge's_row_A": 2.6, "height_over_the_edge's_row_A": -0.16, "most_displaced_atom_of_the_slab": "Mo, by 0.12 Å", "adatom's_Bader_charge_e": -0.06, "adatom's_Hirshfeld_moment_muB": 0.01, "cell's_moment_muB": 1.29, "change_in_the_work_function_eV": -0.12, "atoms_around_the_adatom_A": "Mo 0.00 0.00 0.00; Mo 0.63 0.82 -2.12; Mo -1.21 -1.65 -1.56; Mo -1.03 2.50 -0.27; Mo 1.51 -1.74 -1.56; Mo -2.18 0.83 -1.95; Sn 1.73 2.49 0.22; Mo 3.33 0.82 -1.99; Mo -0.35 -0.86 -3.97; Mo -0.30 3.33 -2.53"}, "saddle along the step's foot": {"energy_over_the_terrace_site_eV": 0.311, "nearest_neighbours_A": "1 Mo at 2.35, 1 Mo at 2.36", "distance_beyond_the_edge's_row_A": 2.78, "height_over_the_edge's_row_A": -0.19, "most_displaced_atom_of_the_slab": "Sn, by 0.22 Å", "adatom's_Bader_charge_e": 0.01, "adatom's_Hirshfeld_moment_muB": -0.01, "change_in_the_work_function_eV": -0.13, "adatom's_rough_share_of_the_motion_along_the_path": 0.92, "atoms_around_the_adatom_A": "Mo 0.00 0.00 0.00; Mo -0.57 1.04 -2.03; Mo 0.39 -1.63 -1.66; Sn 0.62 2.81 0.28; Mo 2.13 1.00 -1.95; Mo -2.30 -1.47 -1.57; Mo -2.13 2.80 -0.34; Mo 3.09 -1.51 -1.58; Mo -3.30 1.02 -1.97"}, "rearranged structure": {"energy_over_the_terrace_site_eV": -0.845, "nearest_neighbours_A": "1 Mo at 2.54, 1 Mo at 2.59, 1 Mo at 2.65, 1 Mo at 2.67, 1 Mo at 2.70, 1 Sn at 2.85, 1 Mo at 3.01", "distance_beyond_the_edge's_row_A": -0.0, "height_over_the_edge's_row_A": 0.07, "most_displaced_atom_of_the_slab": "Sn, by 2.56 Å, with its neighbours 1 Mo at 2.81, 1 Mo at 2.82, 1 Mo at 2.85, 1 Mo at 3.12, 1 Mo at 3.14, 1 Mo at 3.19 Å", "adatom's_Bader_charge_e": -0.09, "adatom's_Hirshfeld_moment_muB": -0.02, "cell's_moment_muB": 1.07, "change_in_the_work_function_eV": 0.02, "atoms_around_the_adatom_A": "Mo 0.00 0.00 0.00; Mo 0.86 0.76 -2.27; Mo -2.59 -0.01 -0.04; Mo -0.92 -1.81 -1.70; Mo -0.90 2.48 -0.43; Mo 2.70 -0.05 -0.03; Sn 0.92 -2.60 0.68; Mo -1.83 0.75 -2.27; Mo 1.80 2.44 -0.43; Mo 1.84 -1.76 -1.84"}}, "clean_surface": {"work_function_eV": {"r²SCAN+rVV10": 4.58, "PBEsol": 4.55, "RPBE": 4.3}, "largest_Hirshfeld_moment_of_an_atom_muB": {"r²SCAN+rVV10": 0.31, "PBEsol": 0.0, "RPBE": 0.0}}, "free_atom": {"moment_muB": {"r²SCAN+rVV10": 6.0, "PBEsol": 6.0, "RPBE": 6.0}}, "notes_on_the_results": {"doubts": ["The search met a structure in which the atom has gone beneath the surface, or displaced or reacted with its atoms, and which is 0.35 eV lower in r²SCAN+rVV10. So any barriers are those of a metastable adatom, and the barrier to that structure, which wasn't calculated, may be lower.", "The clean slab is magnetic in r²SCAN+rVV10 (up to 0.31 μB on an atom), but not in PBEsol and RPBE. That magnetism may be an error of the functional, which its values then carry."]}, "run_times": ["r²SCAN+rVV10 relaxation of a bulk metal in the DFT code (1 atoms): 9 s on 8 vCPUs (AMD EPYC).", "r²SCAN+rVV10 relaxation of a clean slab (80 atoms): 1,503 s on 16 vCPUs (AMD EPYC).", "search for sites and paths on the learned potential PET-MAD-S v1.6.0 (81 atoms): 608 s on 8 vCPUs (AMD EPYC).", "r²SCAN+rVV10 single points that steer the search in the DFT code, 15 runs (81 atoms): 607 to 2,096 s each on 16 vCPUs (AMD EPYC).", "search for sites and paths on the learned potential PET-OMAD-S v1.0.0, corrected to the DFT points so far, 5 runs (81 atoms): 222 to 576 s each on 8 vCPUs (AMD EPYC).", "r²SCAN+rVV10 points that settle a minimum, and its search for lower states, in the DFT code, 5 runs (81 atoms): 1,357 to 1,895 s each on 16 vCPUs (AMD EPYC).", "r²SCAN+rVV10 points that settle a saddle, and its search for lower states, in the DFT code, 6 runs (81 atoms): 1,951 to 3,498 s each on 16 vCPUs (AMD EPYC).", "r²SCAN+rVV10 single point of a clean slab, with the search for lower states, in the DFT code (80 atoms): 2,171 s on 16 vCPUs (AMD EPYC).", "r²SCAN+rVV10 states of a free atom in the DFT code (1 atoms): 25 s on 8 vCPUs (AMD EPYC).", "r²SCAN+rVV10 single points for the adatom's vibrations in the DFT code, 6 runs (81 atoms): 1,058 to 1,556 s each on 16 vCPUs (AMD EPYC).", "PBEsol relaxation of a bulk metal in the DFT code (1 atoms): 7 s on 8 vCPUs (AMD EPYC).", "PBEsol relaxation of a clean slab, 2 runs (80 atoms): 127 to 495 s each on 16 vCPUs (AMD EPYC).", "PBEsol single point of a clean slab, with the search for lower states, in the DFT code (80 atoms): 506 s on 16 vCPUs (AMD EPYC).", "PBEsol states of a free atom in the DFT code (1 atoms): 10 s on 8 vCPUs (AMD EPYC).", "PBEsol points that settle a minimum, and its search for lower states, in the DFT code, 3 runs (81 atoms): 575 to 747 s each on 16 vCPUs (AMD EPYC).", "PBEsol points that settle a saddle, and its search for lower states, in the DFT code, 6 runs (81 atoms): 770 to 2,905 s each on 16 vCPUs (AMD EPYC).", "RPBE relaxation of a bulk metal in the DFT code (1 atoms): 7 s on 8 vCPUs (AMD EPYC).", "RPBE relaxation of a clean slab, 2 runs (80 atoms): 142 to 765 s each on 16 vCPUs (AMD EPYC).", "RPBE single point of a clean slab, with the search for lower states, in the DFT code (80 atoms): 467 s on 16 vCPUs (AMD EPYC).", "RPBE states of a free atom in the DFT code (1 atoms): 9 s on 8 vCPUs (AMD EPYC).", "RPBE points that settle a minimum, and its search for lower states, in the DFT code, 3 runs (81 atoms): 738 to 1,001 s each on 16 vCPUs (AMD EPYC).", "RPBE points that settle a saddle, and its search for lower states, in the DFT code, 6 runs (81 atoms): 761 to 2,712 s each on 16 vCPUs (AMD EPYC)."]}